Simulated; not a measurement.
{"series": "Ions by the loss of H from TeHX, in the gas", "what_changes": "the ligand X", "about": "These values are gathered from the members' own records, and the series may have further members that aren't given here. A pair of members is compared in the methods that have both. The methods disagree on it if two put it in opposite orders, each by more than any stated margin, and it's otherwise too close to tell if one is within that margin. Signs are counted likewise. A percentage is null where the mean size is within the margin. Agreement between methods doesn't show that they're right.", "quantities": [{"quantity": "the threshold at 0 K of dissociative attachment, with the electron on what is lost, in eV", "methods_and_checks": ["A threshold is the least energy that an electron has to bring for the parts at rest, with no barrier or resonance calculated, and a negative one means that the step gives out energy. Single points in PySCF, in a triple-zeta basis with diffuse functions (quadruple zeta for CCSD(T)), on ωB97X-D3(BJ) structures, with a shared spin–orbit shift and, unless the value is vertical, zero-point energy. A member may never have been made. Each ion has the lowest form that any start reached. Other isomers weren't searched for, and may lie lower. Thresholds of attachment aren't checked against measurements."], "members": [{"member": "e⁻ + TeHMe → TeMe + H⁻ (X = Me)", "ωB97M-V": 1.89, "PBE0-D3(BJ)": 2.04, "r²SCAN-D4": 1.96, "B2GP-PLYP-D3(BJ)": 2.08, "CCSD(T)": 1.96}, {"member": "e⁻ + TeHEt → TeEt + H⁻ (X = Et)", "ωB97M-V": 1.92, "PBE0-D3(BJ)": 2.06, "r²SCAN-D4": 1.99, "B2GP-PLYP-D3(BJ)": 2.11, "CCSD(T)": 1.99}, {"member": "e⁻ + TeH(iPr) → Te(iPr) + H⁻ (X = iPr, isopropyl)", "note": "Te(iPr) keeps 1 imaginary mode, of up to 65i cm⁻¹, which pushing the atoms that way didn't remove.", "ωB97M-V": 1.92, "PBE0-D3(BJ)": 2.06, "r²SCAN-D4": 1.99, "B2GP-PLYP-D3(BJ)": 2.11, "CCSD(T)": 1.99}, {"member": "e⁻ + TeH(tBu) → Te(tBu) + H⁻ (X = tBu, tert-butyl)", "ωB97M-V": 1.94, "PBE0-D3(BJ)": 2.08, "r²SCAN-D4": 2.01, "B2GP-PLYP-D3(BJ)": 2.13, "CCSD(T)": 2.01}, {"member": "e⁻ + TeH(CF3) → Te(CF3) + H⁻ (X = CF3, trifluoromethyl)", "ωB97M-V": 1.95, "PBE0-D3(BJ)": 2.1, "r²SCAN-D4": 2.03, "B2GP-PLYP-D3(BJ)": 2.14, "CCSD(T)": 2.02}, {"member": "e⁻ + TeH(vinyl) → Te(vinyl) + H⁻ (X = vinyl, vinyl)", "ωB97M-V": 1.86, "PBE0-D3(BJ)": 2.0, "r²SCAN-D4": 1.92, "B2GP-PLYP-D3(BJ)": 2.07, "CCSD(T)": 1.94}, {"member": "e⁻ + TeHPh → TePh + H⁻ (X = Ph)", "ωB97M-V": 1.84, "PBE0-D3(BJ)": 1.96, "r²SCAN-D4": 1.87, "B2GP-PLYP-D3(BJ)": 2.05, "CCSD(T)": 1.93}, {"member": "e⁻ + TeH(SiH3) → Te(SiH3) + H⁻ (X = SiH3, silyl)", "ωB97M-V": 1.92, "PBE0-D3(BJ)": 2.07, "r²SCAN-D4": 1.99, "B2GP-PLYP-D3(BJ)": 2.12, "CCSD(T)": 1.99}, {"member": "e⁻ + TeH(SiMe3) → Te(SiMe3) + H⁻ (X = SiMe3, trimethylsilyl)", "ωB97M-V": 1.95, "PBE0-D3(BJ)": 2.1, "r²SCAN-D4": 2.02, "B2GP-PLYP-D3(BJ)": 2.14, "CCSD(T)": 2.02}, {"member": "e⁻ + TeHF → TeF + H⁻ (X = F)", "ωB97M-V": 1.82, "PBE0-D3(BJ)": 1.98, "r²SCAN-D4": 1.91, "B2GP-PLYP-D3(BJ)": 2.02, "CCSD(T)": 1.91}, {"member": "e⁻ + TeHCl → TeCl + H⁻ (X = Cl)", "ωB97M-V": 1.78, "PBE0-D3(BJ)": 1.92, "r²SCAN-D4": 1.84, "B2GP-PLYP-D3(BJ)": 1.97, "CCSD(T)": 1.85}, {"member": "e⁻ + TeHBr → TeBr + H⁻ (X = Br)", "ωB97M-V": 1.76, "PBE0-D3(BJ)": 1.89, "r²SCAN-D4": 1.81, "B2GP-PLYP-D3(BJ)": 1.94, "CCSD(T)": 1.83}, {"member": "e⁻ + TeHI → TeI + H⁻ (X = I)", "ωB97M-V": 1.74, "PBE0-D3(BJ)": 1.85, "r²SCAN-D4": 1.76, "B2GP-PLYP-D3(BJ)": 1.91, "CCSD(T)": 1.79}, {"member": "e⁻ + TeH(NCO) → Te(NCO) + H⁻ (X = NCO, isocyanato)", "ωB97M-V": 1.77, "PBE0-D3(BJ)": 1.92, "r²SCAN-D4": 1.84, "B2GP-PLYP-D3(BJ)": 1.97, "CCSD(T)": 1.87}, {"member": "e⁻ + TeH(NHMe) → Te(NHMe) + H⁻ (X = NHMe, methylamido)", "ωB97M-V": 1.78, "PBE0-D3(BJ)": 1.88, "r²SCAN-D4": 1.78, "B2GP-PLYP-D3(BJ)": 1.94, "CCSD(T)": 1.86}, {"member": "e⁻ + TeH(NHtBu) → Te(NHtBu) + H⁻ (X = NHtBu, tert-butylamido)", "ωB97M-V": 1.77, "PBE0-D3(BJ)": 1.87, "r²SCAN-D4": 1.77, "B2GP-PLYP-D3(BJ)": 1.92, "CCSD(T)": 1.84}, {"member": "e⁻ + TeH(NMe2) → Te(NMe2) + H⁻ (X = NMe2, dimethylamido)", "ωB97M-V": 1.76, "PBE0-D3(BJ)": 1.83, "r²SCAN-D4": 1.73, "B2GP-PLYP-D3(BJ)": 1.9, "CCSD(T)": 1.83}, {"member": "e⁻ + TeH(NEtMe) → Te(NEtMe) + H⁻ (X = NEtMe, ethylmethylamido)", "ωB97M-V": 1.75, "PBE0-D3(BJ)": 1.83, "r²SCAN-D4": 1.73, "B2GP-PLYP-D3(BJ)": 1.89, "CCSD(T)": 1.81}, {"member": "e⁻ + TeH(NEt2) → Te(NEt2) + H⁻ (X = NEt2, diethylamido)", "ωB97M-V": 1.73, "PBE0-D3(BJ)": 1.81, "r²SCAN-D4": 1.7, "B2GP-PLYP-D3(BJ)": 1.86, "CCSD(T)": 1.78}, {"member": "e⁻ + TeH(NiPr2) → Te(NiPr2) + H⁻ (X = NiPr2, diisopropylamido)", "ωB97M-V": 1.68, "PBE0-D3(BJ)": 1.77, "r²SCAN-D4": 1.63, "B2GP-PLYP-D3(BJ)": 1.8, "CCSD(T)": 1.72}, {"member": "e⁻ + TeH(hmds) → Te(hmds) + H⁻ (X = hmds, bis(trimethylsilyl)amido)", "ωB97M-V": 1.79, "PBE0-D3(BJ)": 1.9, "r²SCAN-D4": 1.8, "B2GP-PLYP-D3(BJ)": 1.96}, {"member": "e⁻ + TeH(OMe) → Te(OMe) + H⁻ (X = OMe, methoxo)", "ωB97M-V": 1.83, "PBE0-D3(BJ)": 1.96, "r²SCAN-D4": 1.87, "B2GP-PLYP-D3(BJ)": 2.01, "CCSD(T)": 1.9}, {"member": "e⁻ + TeH(OEt) → Te(OEt) + H⁻ (X = OEt, ethoxo)", "ωB97M-V": 1.84, "PBE0-D3(BJ)": 1.97, "r²SCAN-D4": 1.88, "B2GP-PLYP-D3(BJ)": 2.02, "CCSD(T)": 1.92}, {"member": "e⁻ + TeH(OtBu) → Te(OtBu) + H⁻ (X = OtBu, tert-butoxo)", "ωB97M-V": 1.81, "PBE0-D3(BJ)": 1.94, "r²SCAN-D4": 1.85, "B2GP-PLYP-D3(BJ)": 1.99, "CCSD(T)": 1.89}, {"member": "e⁻ + TeH(OSiMe3) → Te(OSiMe3) + H⁻ (X = OSiMe3, trimethylsiloxo)", "ωB97M-V": 1.8, "PBE0-D3(BJ)": 1.94, "r²SCAN-D4": 1.85, "B2GP-PLYP-D3(BJ)": 1.98, "CCSD(T)": 1.88}, {"member": "e⁻ + TeH(SH) → Te(SH) + H⁻ (X = SH, sulfanyl)", "ωB97M-V": 1.79, "PBE0-D3(BJ)": 1.9, "r²SCAN-D4": 1.8, "B2GP-PLYP-D3(BJ)": 1.96, "CCSD(T)": 1.86}, {"member": "e⁻ + TeH(SMe) → Te(SMe) + H⁻ (X = SMe, methanethiolato)", "ωB97M-V": 1.77, "PBE0-D3(BJ)": 1.86, "r²SCAN-D4": 1.75, "B2GP-PLYP-D3(BJ)": 1.93, "CCSD(T)": 1.83}], "agreement": {"margin": 0.05, "all methods": {"on_each_member's_sign": {"agree": 27, "disagree": 0}, "on_each_pair's_order": {"agree": 201, "disagree": 0, "too_close_to_tell": 150}}, "PBE0-D3(BJ) against ωB97M-V": {"on_each_member's_sign": {"agree": 27, "disagree": 0}, "on_each_pair's_order": {"agree": 205, "disagree": 0, "too_close_to_tell": 146}, "mean_difference": 0.123, "mean_absolute_difference_as_percent_of_the_mean_size": 6.8, "mean_absolute_difference_in_changes_between_members_as_percent_of_their_mean_size": 34.3}, "r²SCAN-D4 against ωB97M-V": {"on_each_member's_sign": {"agree": 27, "disagree": 0}, "on_each_pair's_order": {"agree": 204, "disagree": 0, "too_close_to_tell": 147}, "mean_difference": 0.0341, "mean_absolute_difference_as_percent_of_the_mean_size": 2.5, "mean_absolute_difference_in_changes_between_members_as_percent_of_their_mean_size": 53.0}, "B2GP-PLYP-D3(BJ) against ωB97M-V": {"on_each_member's_sign": {"agree": 27, "disagree": 0}, "on_each_pair's_order": {"agree": 204, "disagree": 0, "too_close_to_tell": 147}, "mean_difference": 0.176, "mean_absolute_difference_as_percent_of_the_mean_size": 9.7, "mean_absolute_difference_in_changes_between_members_as_percent_of_their_mean_size": 31.0}, "CCSD(T) against ωB97M-V": {"on_each_member's_sign": {"agree": 26, "disagree": 0}, "on_each_pair's_order": {"agree": 194, "disagree": 0, "too_close_to_tell": 131}, "mean_difference": 0.0712, "mean_absolute_difference_as_percent_of_the_mean_size": 3.9, "mean_absolute_difference_in_changes_between_members_as_percent_of_their_mean_size": 15.4}}}, {"quantity": "the threshold at 0 K of dissociative ionisation, in eV", "methods_and_checks": ["A threshold is the least energy that an electron has to bring for the parts at rest, with no barrier or resonance calculated, and a negative one means that the step gives out energy. Single points in PySCF, in a triple-zeta basis with diffuse functions (quadruple zeta for CCSD(T)), on ωB97X-D3(BJ) structures, with a shared spin–orbit shift and, unless the value is vertical, zero-point energy. A member may never have been made. Each ion has the lowest form that any start reached. Other isomers weren't searched for, and may lie lower. The check that follows covers only the members that are marked as within it. On 16 measured thresholds of dissociative ionisation (of halomethanes, three hydrides and three carbonyls), ωB97M-V is off by a mean of 0.25 eV (2.1%), which passes the limit of 3% that was set beforehand, as do its trends."], "members": [{"member": "e⁻ + TeHMe → TeMe⁺ + H + 2 e⁻ (X = Me)", "ωB97M-V": 11.02, "PBE0-D3(BJ)": 10.95, "r²SCAN-D4": 10.95, "B2GP-PLYP-D3(BJ)": 10.89, "CCSD(T)": 11.02}, {"member": "e⁻ + TeH(iPr) → Te(iPr)⁺ + H + 2 e⁻ (X = iPr, isopropyl)", "ωB97M-V": 10.79, "PBE0-D3(BJ)": 10.69, "r²SCAN-D4": 10.69, "B2GP-PLYP-D3(BJ)": 10.66, "CCSD(T)": 10.8}, {"member": "e⁻ + TeH(tBu) → Te(tBu)⁺ + H + 2 e⁻ (X = tBu, tert-butyl)", "ωB97M-V": 10.68, "PBE0-D3(BJ)": 10.55, "r²SCAN-D4": 10.56, "B2GP-PLYP-D3(BJ)": 10.54, "CCSD(T)": 10.7}, {"member": "e⁻ + TeH(CF3) → Te(CF3)⁺ + H + 2 e⁻ (X = CF3, trifluoromethyl)", "ωB97M-V": 11.99, "PBE0-D3(BJ)": 11.86, "r²SCAN-D4": 11.86, "B2GP-PLYP-D3(BJ)": 11.85, "CCSD(T)": 11.96}, {"member": "e⁻ + TeH(vinyl) → Te(vinyl)⁺ + H + 2 e⁻ (X = vinyl, vinyl)", "ωB97M-V": 10.9, "PBE0-D3(BJ)": 10.79, "r²SCAN-D4": 10.77, "B2GP-PLYP-D3(BJ)": 10.78, "CCSD(T)": 10.93}, {"member": "e⁻ + TeHPh → TePh⁺ + H + 2 e⁻ (X = Ph)", "ωB97M-V": 10.57, "PBE0-D3(BJ)": 10.4, "r²SCAN-D4": 10.36, "B2GP-PLYP-D3(BJ)": 10.44, "CCSD(T)": 10.62}, {"member": "e⁻ + TeH(SiH3) → Te(SiH3)⁺ + H + 2 e⁻ (X = SiH3, silyl)", "ωB97M-V": 11.21, "PBE0-D3(BJ)": 11.17, "r²SCAN-D4": 11.2, "B2GP-PLYP-D3(BJ)": 11.09, "CCSD(T)": 11.21}, {"member": "e⁻ + TeH(SiMe3) → Te(SiMe3)⁺ + H + 2 e⁻ (X = SiMe3, trimethylsilyl)", "ωB97M-V": 10.63, "PBE0-D3(BJ)": 10.56, "r²SCAN-D4": 10.58, "B2GP-PLYP-D3(BJ)": 10.53, "CCSD(T)": 10.68}, {"member": "e⁻ + TeHF → TeF⁺ + H + 2 e⁻ (X = F)", "ωB97M-V": 11.78, "PBE0-D3(BJ)": 11.71, "r²SCAN-D4": 11.69, "B2GP-PLYP-D3(BJ)": 11.63, "CCSD(T)": 11.75}, {"member": "e⁻ + TeHCl → TeCl⁺ + H + 2 e⁻ (X = Cl)", "ωB97M-V": 11.43, "PBE0-D3(BJ)": 11.33, "r²SCAN-D4": 11.3, "B2GP-PLYP-D3(BJ)": 11.29, "CCSD(T)": 11.42}, {"member": "e⁻ + TeHBr → TeBr⁺ + H + 2 e⁻ (X = Br)", "ωB97M-V": 11.24, "PBE0-D3(BJ)": 11.12, "r²SCAN-D4": 11.08, "B2GP-PLYP-D3(BJ)": 11.08, "CCSD(T)": 11.23}, {"member": "e⁻ + TeHI → TeI⁺ + H + 2 e⁻ (X = I)", "ωB97M-V": 10.98, "PBE0-D3(BJ)": 10.81, "r²SCAN-D4": 10.75, "B2GP-PLYP-D3(BJ)": 10.76, "CCSD(T)": 10.9}, {"member": "e⁻ + TeH(NCO) → Te(NCO)⁺ + H + 2 e⁻ (X = NCO, isocyanato)", "ωB97M-V": 11.28, "PBE0-D3(BJ)": 11.17, "r²SCAN-D4": 11.14, "B2GP-PLYP-D3(BJ)": 11.15, "CCSD(T)": 11.32}, {"member": "e⁻ + TeH(NHMe) → Te(NHMe)⁺ + H + 2 e⁻ (X = NHMe, methylamido)", "note": "The triplet of Te(NHMe)⁺ lies too close to its singlet to be sure of its spin. In ωB97M-V, Te(NHMe)⁺ is a mixture of spins (⟨S²⟩ is 0.38, against 0.00 for a pure singlet), and no energy is corrected for that.", "ωB97M-V": 10.32, "PBE0-D3(BJ)": 10.23, "r²SCAN-D4": 10.19, "B2GP-PLYP-D3(BJ)": 10.16, "CCSD(T)": 10.25}, {"member": "e⁻ + TeH(NHtBu) → Te(NHtBu)⁺ + H + 2 e⁻ (X = NHtBu, tert-butylamido)", "note": "The triplet of Te(NHtBu)⁺ lies too close to its singlet to be sure of its spin. In ωB97M-V, Te(NHtBu)⁺ is a mixture of spins (⟨S²⟩ is 0.35, against 0.00 for a pure singlet), and no energy is corrected for that.", "ωB97M-V": 10.05, "PBE0-D3(BJ)": 9.91, "r²SCAN-D4": 9.87, "B2GP-PLYP-D3(BJ)": 9.86, "CCSD(T)": 9.97}, {"member": "e⁻ + TeH(NMe2) → Te(NMe2)⁺ + H + 2 e⁻ (X = NMe2, dimethylamido)", "note": "In ωB97M-V, Te(NMe2)⁺ is a mixture of spins (⟨S²⟩ is 0.24, against 0.00 for a pure singlet), and no energy is corrected for that.", "ωB97M-V": 10.03, "PBE0-D3(BJ)": 9.91, "r²SCAN-D4": 9.86, "B2GP-PLYP-D3(BJ)": 9.81, "CCSD(T)": 9.89}, {"member": "e⁻ + TeH(NEtMe) → Te(NEtMe)⁺ + H + 2 e⁻ (X = NEtMe, ethylmethylamido)", "note": "The triplet of Te(NEtMe)⁺ lies too close to its singlet to be sure of its spin. In ωB97M-V, Te(NEtMe)⁺ is a mixture of spins (⟨S²⟩ is 0.25, against 0.00 for a pure singlet), and no energy is corrected for that.", "ωB97M-V": 9.92, "PBE0-D3(BJ)": 9.78, "r²SCAN-D4": 9.72, "B2GP-PLYP-D3(BJ)": 9.71, "CCSD(T)": 9.79}, {"member": "e⁻ + TeH(NEt2) → Te(NEt2)⁺ + H + 2 e⁻ (X = NEt2, diethylamido)", "note": "The triplet of Te(NEt2)⁺ lies too close to its singlet to be sure of its spin. In ωB97M-V, Te(NEt2)⁺ is a mixture of spins (⟨S²⟩ is 0.25, against 0.00 for a pure singlet), and no energy is corrected for that.", "ωB97M-V": 9.82, "PBE0-D3(BJ)": 9.66, "r²SCAN-D4": 9.6, "B2GP-PLYP-D3(BJ)": 9.61, "CCSD(T)": 9.71}, {"member": "e⁻ + TeH(NiPr2) → Te(NiPr2)⁺ + H + 2 e⁻ (X = NiPr2, diisopropylamido)", "note": "The triplet of Te(NiPr2)⁺ lies too close to its singlet to be sure of its spin. In ωB97M-V, Te(NiPr2)⁺ is a mixture of spins (⟨S²⟩ is 0.26, against 0.00 for a pure singlet), and no energy is corrected for that.", "ωB97M-V": 9.61, "PBE0-D3(BJ)": 9.46, "r²SCAN-D4": 9.36, "B2GP-PLYP-D3(BJ)": 9.36, "CCSD(T)": 9.51}, {"member": "e⁻ + TeH(hmds) → Te(hmds)⁺ + H + 2 e⁻ (X = hmds, bis(trimethylsilyl)amido)", "ωB97M-V": 9.81, "PBE0-D3(BJ)": 9.6, "r²SCAN-D4": 9.54, "B2GP-PLYP-D3(BJ)": 9.62}, {"member": "e⁻ + TeH(OMe) → Te(OMe)⁺ + H + 2 e⁻ (X = OMe, methoxo)", "ωB97M-V": 10.94, "PBE0-D3(BJ)": 10.84, "r²SCAN-D4": 10.79, "B2GP-PLYP-D3(BJ)": 10.75, "CCSD(T)": 10.93}, {"member": "e⁻ + TeH(OtBu) → Te(OtBu)⁺ + H + 2 e⁻ (X = OtBu, tert-butoxo)", "ωB97M-V": 10.53, "PBE0-D3(BJ)": 10.4, "r²SCAN-D4": 10.33, "B2GP-PLYP-D3(BJ)": 10.34, "CCSD(T)": 10.54}, {"member": "e⁻ + TeH(OSiMe3) → Te(OSiMe3)⁺ + H + 2 e⁻ (X = OSiMe3, trimethylsiloxo)", "ωB97M-V": 10.49, "PBE0-D3(BJ)": 10.34, "r²SCAN-D4": 10.3, "B2GP-PLYP-D3(BJ)": 10.32, "CCSD(T)": 10.51}, {"member": "e⁻ + TeH(SH) → Te(SH)⁺ + H + 2 e⁻ (X = SH, sulfanyl)", "note": "The singlet of Te(SH)⁺ lies too close to its triplet to be sure of its spin.", "ωB97M-V": 11.1, "PBE0-D3(BJ)": 10.99, "r²SCAN-D4": 10.95, "B2GP-PLYP-D3(BJ)": 10.94, "CCSD(T)": 11.09}, {"member": "e⁻ + TeH(SMe) → Te(SMe)⁺ + H + 2 e⁻ (X = SMe, methanethiolato)", "note": "The singlet of Te(SMe)⁺ lies too close to its triplet to be sure of its spin.", "ωB97M-V": 10.75, "PBE0-D3(BJ)": 10.6, "r²SCAN-D4": 10.55, "B2GP-PLYP-D3(BJ)": 10.56, "CCSD(T)": 10.74}], "agreement": {"margin": 0.05, "all methods": {"on_each_member's_sign": {"agree": 25, "disagree": 0}, "on_each_pair's_order": {"agree": 284, "disagree": 1, "too_close_to_tell": 15}}, "PBE0-D3(BJ) against ωB97M-V": {"on_each_member's_sign": {"agree": 25, "disagree": 0}, "on_each_pair's_order": {"agree": 284, "disagree": 0, "too_close_to_tell": 16}, "mean_difference": -0.122, "mean_absolute_difference_as_percent_of_the_mean_size": 1.1, "mean_absolute_difference_in_changes_between_members_as_percent_of_their_mean_size": 6.1}, "r²SCAN-D4 against ωB97M-V": {"on_each_member's_sign": {"agree": 25, "disagree": 0}, "on_each_pair's_order": {"agree": 284, "disagree": 1, "too_close_to_tell": 15}, "mean_difference": -0.155, "mean_absolute_difference_as_percent_of_the_mean_size": 1.4, "mean_absolute_difference_in_changes_between_members_as_percent_of_their_mean_size": 10.0}, "B2GP-PLYP-D3(BJ) against ωB97M-V": {"on_each_member's_sign": {"agree": 25, "disagree": 0}, "on_each_pair's_order": {"agree": 285, "disagree": 0, "too_close_to_tell": 15}, "mean_difference": -0.166, "mean_absolute_difference_as_percent_of_the_mean_size": 1.5, "mean_absolute_difference_in_changes_between_members_as_percent_of_their_mean_size": 6.2}, "CCSD(T) against ωB97M-V": {"on_each_member's_sign": {"agree": 24, "disagree": 0}, "on_each_pair's_order": {"agree": 264, "disagree": 0, "too_close_to_tell": 12}, "mean_difference": -0.0246, "mean_absolute_difference_as_percent_of_the_mean_size": 0.4, "mean_absolute_difference_in_changes_between_members_as_percent_of_their_mean_size": 9.1}}}, {"quantity": "the threshold at 0 K of dissociative attachment, with the electron on what remains, in eV", "methods_and_checks": ["A threshold is the least energy that an electron has to bring for the parts at rest, with no barrier or resonance calculated, and a negative one means that the step gives out energy. Single points in PySCF, in a triple-zeta basis with diffuse functions (quadruple zeta for CCSD(T)), on ωB97X-D3(BJ) structures, with a shared spin–orbit shift and, unless the value is vertical, zero-point energy. A member may never have been made. Each ion has the lowest form that any start reached. Other isomers weren't searched for, and may lie lower. Thresholds of attachment aren't checked against measurements."], "members": [{"member": "e⁻ + TeHMe → TeMe⁻ + H (X = Me)", "ωB97M-V": 1.03, "PBE0-D3(BJ)": 1.02, "r²SCAN-D4": 1.03, "B2GP-PLYP-D3(BJ)": 0.99, "CCSD(T)": 1.02}, {"member": "e⁻ + TeH(iPr) → Te(iPr)⁻ + H (X = iPr, isopropyl)", "ωB97M-V": 0.96, "PBE0-D3(BJ)": 0.95, "r²SCAN-D4": 0.95, "B2GP-PLYP-D3(BJ)": 0.92, "CCSD(T)": 0.93}, {"member": "e⁻ + TeH(tBu) → Te(tBu)⁻ + H (X = tBu, tert-butyl)", "ωB97M-V": 0.94, "PBE0-D3(BJ)": 0.93, "r²SCAN-D4": 0.93, "B2GP-PLYP-D3(BJ)": 0.89, "CCSD(T)": 0.9}, {"member": "e⁻ + TeH(CF3) → Te(CF3)⁻ + H (X = CF3, trifluoromethyl)", "ωB97M-V": 0.11, "PBE0-D3(BJ)": 0.13, "r²SCAN-D4": 0.15, "B2GP-PLYP-D3(BJ)": 0.08, "CCSD(T)": 0.1}, {"member": "e⁻ + TeH(vinyl) → Te(vinyl)⁻ + H (X = vinyl, vinyl)", "ωB97M-V": 0.74, "PBE0-D3(BJ)": 0.69, "r²SCAN-D4": 0.69, "B2GP-PLYP-D3(BJ)": 0.68, "CCSD(T)": 0.71}, {"member": "e⁻ + TeHPh → TePh⁻ + H (X = Ph)", "ωB97M-V": 0.57, "PBE0-D3(BJ)": 0.51, "r²SCAN-D4": 0.5, "B2GP-PLYP-D3(BJ)": 0.5, "CCSD(T)": 0.54}, {"member": "e⁻ + TeH(SiH3) → Te(SiH3)⁻ + H (X = SiH3, silyl)", "ωB97M-V": 0.36, "PBE0-D3(BJ)": 0.31, "r²SCAN-D4": 0.31, "B2GP-PLYP-D3(BJ)": 0.32, "CCSD(T)": 0.34}, {"member": "e⁻ + TeH(SiMe3) → Te(SiMe3)⁻ + H (X = SiMe3, trimethylsilyl)", "ωB97M-V": 0.58, "PBE0-D3(BJ)": 0.56, "r²SCAN-D4": 0.55, "B2GP-PLYP-D3(BJ)": 0.52, "CCSD(T)": 0.51}, {"member": "e⁻ + TeHF → TeF⁻ + H (X = F)", "ωB97M-V": 0.47, "PBE0-D3(BJ)": 0.47, "r²SCAN-D4": 0.51, "B2GP-PLYP-D3(BJ)": 0.45, "CCSD(T)": 0.5}, {"member": "e⁻ + TeHCl → TeCl⁻ + H (X = Cl)", "ωB97M-V": 0.24, "PBE0-D3(BJ)": 0.24, "r²SCAN-D4": 0.28, "B2GP-PLYP-D3(BJ)": 0.21, "CCSD(T)": 0.25}, {"member": "e⁻ + TeHBr → TeBr⁻ + H (X = Br)", "ωB97M-V": 0.2, "PBE0-D3(BJ)": 0.2, "r²SCAN-D4": 0.23, "B2GP-PLYP-D3(BJ)": 0.17, "CCSD(T)": 0.2}, {"member": "e⁻ + TeHI → TeI⁻ + H (X = I)", "ωB97M-V": 0.14, "PBE0-D3(BJ)": 0.14, "r²SCAN-D4": 0.17, "B2GP-PLYP-D3(BJ)": 0.12, "CCSD(T)": 0.15}, {"member": "e⁻ + TeH(NCO) → Te(NCO)⁻ + H (X = NCO, isocyanato)", "ωB97M-V": 0.09, "PBE0-D3(BJ)": 0.1, "r²SCAN-D4": 0.19, "B2GP-PLYP-D3(BJ)": 0.05, "CCSD(T)": 0.08}, {"member": "e⁻ + TeH(NHMe) → Te(NHMe)⁻ + H (X = NHMe, methylamido)", "ωB97M-V": 0.99, "PBE0-D3(BJ)": 0.97, "r²SCAN-D4": 0.97, "B2GP-PLYP-D3(BJ)": 0.95, "CCSD(T)": 0.96}, {"member": "e⁻ + TeH(NHtBu) → Te(NHtBu)⁻ + H (X = NHtBu, tert-butylamido)", "ωB97M-V": 0.96, "PBE0-D3(BJ)": 0.95, "r²SCAN-D4": 0.95, "B2GP-PLYP-D3(BJ)": 0.92, "CCSD(T)": 0.93}, {"member": "e⁻ + TeH(NMe2) → Te(NMe2)⁻ + H (X = NMe2, dimethylamido)", "ωB97M-V": 0.9, "PBE0-D3(BJ)": 0.89, "r²SCAN-D4": 0.89, "B2GP-PLYP-D3(BJ)": 0.86, "CCSD(T)": 0.88}, {"member": "e⁻ + TeH(NEtMe) → Te(NEtMe)⁻ + H (X = NEtMe, ethylmethylamido)", "ωB97M-V": 0.87, "PBE0-D3(BJ)": 0.85, "r²SCAN-D4": 0.85, "B2GP-PLYP-D3(BJ)": 0.83, "CCSD(T)": 0.83}, {"member": "e⁻ + TeH(NEt2) → Te(NEt2)⁻ + H (X = NEt2, diethylamido)", "ωB97M-V": 0.83, "PBE0-D3(BJ)": 0.82, "r²SCAN-D4": 0.81, "B2GP-PLYP-D3(BJ)": 0.79, "CCSD(T)": 0.8}, {"member": "e⁻ + TeH(NiPr2) → Te(NiPr2)⁻ + H (X = NiPr2, diisopropylamido)", "ωB97M-V": 0.92, "PBE0-D3(BJ)": 0.92, "r²SCAN-D4": 0.92, "B2GP-PLYP-D3(BJ)": 0.89, "CCSD(T)": 0.89}, {"member": "e⁻ + TeH(hmds) → Te(hmds)⁻ + H (X = hmds, bis(trimethylsilyl)amido)", "ωB97M-V": 0.51, "PBE0-D3(BJ)": 0.55, "r²SCAN-D4": 0.54, "B2GP-PLYP-D3(BJ)": 0.49}, {"member": "e⁻ + TeH(OMe) → Te(OMe)⁻ + H (X = OMe, methoxo)", "ωB97M-V": 0.72, "PBE0-D3(BJ)": 0.71, "r²SCAN-D4": 0.74, "B2GP-PLYP-D3(BJ)": 0.7, "CCSD(T)": 0.74}, {"member": "e⁻ + TeH(OtBu) → Te(OtBu)⁻ + H (X = OtBu, tert-butoxo)", "ωB97M-V": 0.74, "PBE0-D3(BJ)": 0.75, "r²SCAN-D4": 0.78, "B2GP-PLYP-D3(BJ)": 0.73, "CCSD(T)": 0.74}, {"member": "e⁻ + TeH(OSiMe3) → Te(OSiMe3)⁻ + H (X = OSiMe3, trimethylsiloxo)", "ωB97M-V": 0.56, "PBE0-D3(BJ)": 0.58, "r²SCAN-D4": 0.6, "B2GP-PLYP-D3(BJ)": 0.54, "CCSD(T)": 0.55}, {"member": "e⁻ + TeH(SH) → Te(SH)⁻ + H (X = SH, sulfanyl)", "ωB97M-V": 0.55, "PBE0-D3(BJ)": 0.54, "r²SCAN-D4": 0.57, "B2GP-PLYP-D3(BJ)": 0.51, "CCSD(T)": 0.54}, {"member": "e⁻ + TeH(SMe) → Te(SMe)⁻ + H (X = SMe, methanethiolato)", "ωB97M-V": 0.61, "PBE0-D3(BJ)": 0.6, "r²SCAN-D4": 0.62, "B2GP-PLYP-D3(BJ)": 0.56, "CCSD(T)": 0.58}], "agreement": {"margin": 0.05, "all methods": {"on_each_member's_sign": {"agree": 24, "disagree": 0, "too_close_to_tell": 1}, "on_each_pair's_order": {"agree": 251, "disagree": 0, "too_close_to_tell": 49}}, "PBE0-D3(BJ) against ωB97M-V": {"on_each_member's_sign": {"agree": 25, "disagree": 0}, "on_each_pair's_order": {"agree": 261, "disagree": 0, "too_close_to_tell": 39}, "mean_difference": -0.0084, "mean_absolute_difference_as_percent_of_the_mean_size": 2.6, "mean_absolute_difference_in_changes_between_members_as_percent_of_their_mean_size": 6.7}, "r²SCAN-D4 against ωB97M-V": {"on_each_member's_sign": {"agree": 25, "disagree": 0}, "on_each_pair's_order": {"agree": 257, "disagree": 0, "too_close_to_tell": 43}, "mean_difference": 0.0056, "mean_absolute_difference_as_percent_of_the_mean_size": 4.7, "mean_absolute_difference_in_changes_between_members_as_percent_of_their_mean_size": 12.1}, "B2GP-PLYP-D3(BJ) against ωB97M-V": {"on_each_member's_sign": {"agree": 24, "disagree": 0, "too_close_to_tell": 1}, "on_each_pair's_order": {"agree": 261, "disagree": 0, "too_close_to_tell": 39}, "mean_difference": -0.0368, "mean_absolute_difference_as_percent_of_the_mean_size": 5.9, "mean_absolute_difference_in_changes_between_members_as_percent_of_their_mean_size": 4.6}, "CCSD(T) against ωB97M-V": {"on_each_member's_sign": {"agree": 24, "disagree": 0}, "on_each_pair's_order": {"agree": 237, "disagree": 0, "too_close_to_tell": 39}, "mean_difference": -0.0171, "mean_absolute_difference_as_percent_of_the_mean_size": 3.6, "mean_absolute_difference_in_changes_between_members_as_percent_of_their_mean_size": 6.9}}}]}